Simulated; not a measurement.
{"material": "amorphous Hf₆₄Si₂₂Zr₁₄ oxide", "family": "optical oxide films and glasses", "design": {"base": "Hf", "second": "Zr", "second_percent": 14, "third": "Si", "third_percent": 22, "fourth": null, "fourth_percent": 0}, "nominal_atomic_percent": {"Hf": 21.33, "O": 66.67, "Si": 7.33, "Zr": 4.67}, "method": "One cell of this glass, which learned potentials quenched from the melt and DFT then relaxed. One cell's values scatter about the glass's. Springs kept the hot anions from pairing. So fast a quench leaves more disorder than a real glass has, and the composition may really crystallise or unmix. VASP then calculated the cells in r²SCAN+rVV10 at one k-point, without spin. A cell counts as relaxed if no force is over 0.15 eV/Å. A learned potential proposes how the ions follow a strain or a field, and directions in which it slides are pinned. That can leave one cell's modulus a fifth too high. The moduli are Voigt's averages, an upper bound. Neighbours are counted within 1.32 times the cation's usual distance to its three nearest anions, and their means are over the cations. The mean bond length averages each kind of bond's median. The formation energy is from the elements' crystals and molecules, whose runs had their own cutoff and k-meshes, with no correction. The electrons' responses are plain r²SCAN's. The spectrum is of independent electrons on a finer mesh, with the empty bands raised by HSE06's shift. Tauc's line is fitted where α is 30,000 to 200,000 per cm, and no gap is given where it ends well below the cells' lowest transitions. The index is at 633 nm, from ε∞ in a finite field, with that spectrum's dispersion.", "check_against_measurements": {"summary": "Against measurements on dense films and bulk glasses of oxides and oxynitrides, this method's mean error, and its root-mean-square error in a change, were: density 1% low and 5% (45 cases); Young's modulus 18% low and 21% (29 cases); index 1% high and 3% (34 cases); dielectric constant κ 3% low and 37% (76 cases); Tauc gap 13% low and 23% (31 cases, and 1 with no value). Over amorphous materials of all sorts, they were 1% high and 2% for 50 bond lengths, and 1% high and 13% for 53 coordination numbers. No formation energy or thermal conductivity was compared.", "properties": {"density": {"bar": "met", "least_change_taken_as_resolved": "12%"}, "Young's modulus": {"bar": "missed, with an error in a change of 21% (23% among films), against a bar of 11% and 64% for predicting no change", "least_change_taken_as_resolved": "26%"}, "refractive index": {"bar": "missed, with an error in a change of 4.1% among films, against a bar of 3.5% and 19% for predicting no change", "least_change_taken_as_resolved": "7%"}, "dielectric constant κ": {"bar": "missed, with an error in a change of 37% (45% among films), against a bar of 15% and 90% for predicting no change", "least_change_taken_as_resolved": "57%"}, "Tauc gap": {"bar": "missed, with an error in a change of 23%, against a bar of 9% and 39% for predicting no change", "least_change_taken_as_resolved": "26%"}, "mean bond length": {"bar": "missed, with an error in a change of 2.7% among films, against a bar of 2% and 22% for predicting no change", "least_change_taken_as_resolved": "4%"}, "mean coordination number": {"bar": "missed, with an error in a change of 13% (15% among films), against a bar of 10% and 69% for predicting no change", "least_change_taken_as_resolved": "17%"}}}, "atoms_in_the_cell": {"Hf": 21, "O": 66, "Si": 7, "Zr": 5}, "density_g_per_cm3": 7.155, "youngs_modulus_gpa": 98.747, "mean_coordination": 5.727, "mean_bond_length_angstrom": 2.032, "formation_energy_ev_per_atom": -3.53, "static_dielectric_constant": 17.59, "refractive_index": 1.967, "tauc_gap_ev": 5.571, "bulk_modulus_gpa": 115.698, "shear_modulus_gpa": 36.364, "electronic_dielectric_constant": 3.767, "hse06_gap_between_levels_at_gamma_ev": 5.403, "failures": [], "structure_from_the_learned_potential": {"cubic_cell_side_angstrom": 10.811, "positions_angstrom": {"Hf": [[10.54, 7.529, 6.461], [0.837, 4.901, 9.736], [7.685, 5.817, 3.534], [0.477, 0.584, 2.398], [8.099, 6.197, 9.22], [5.269, 7.748, 9.533], [9.498, 4.147, 7.53], [7.344, 2.434, 9.371], [9.884, 1.297, 6.063], [5.995, 5.722, 6.621], [10.755, 5.602, 2.131], [7.278, 8.82, 5.764], [3.977, 3.78, 8.449], [6.721, 2.606, 5.491], [2.552, 7.233, 1.317], [1.162, 4.773, 5.648], [5.413, 2.511, 1.701], [9.09, 3.066, 1.028], [2.364, 3.268, 1.177], [8.409, 9.737, 8.823], [7.646, 0.4, 2.825]], "O": [[10.242, 10.022, 9.865], [1.863, 8.853, 0.257], [10.61, 3.123, 6.085], [0.055, 3.125, 8.748], [2.078, 5.309, 1.553], [6.602, 7.276, 8.012], [7.796, 5.255, 7.476], [3.946, 10.636, 7.461], [9.25, 7.083, 2.907], [2.925, 1.086, 4.68], [6.203, 5.956, 2.32], [6.573, 6.075, 10.528], [1.955, 4.911, 7.708], [8.905, 8.732, 6.984], [3.798, 8.365, 8.485], [2.124, 0.357, 9.294], [10.058, 5.637, 6.079], [0.595, 4.953, 3.817], [5.464, 2.865, 9.321], [7.131, 2.935, 0.686], [10.212, 9.699, 2.435], [0.937, 8.163, 7.936], [0.862, 7.498, 2.591], [7.665, 9.892, 1.305], [5.343, 3.831, 6.748], [2.261, 10.545, 2.252], [5.132, 9.278, 5.509], [5.951, 0.593, 1.481], [4.724, 4.313, 0.876], [3.709, 1.77, 0.708], [6.675, 10.127, 7.285], [2.001, 6.604, 9.76], [10.37, 8.476, 4.771], [10.197, 5.823, 8.566], [9.33, 1.52, 2.288], [9.564, 0.502, 7.846], [8.899, 4.614, 2.368], [6.982, 6.988, 5.121], [2.525, 3.751, 10.037], [7.647, 9.758, 4.156], [1.711, 6.83, 5.811], [9.199, 1.746, 10.332], [8.521, 4.177, 9.687], [8.323, 1.391, 4.959], [7.044, 4.52, 4.902], [8.022, 2.622, 7.307], [6.485, 2.149, 3.407], [10.687, 6.456, 0.234], [4.785, 9.746, 0.064], [3.813, 3.06, 2.918], [2.213, 9.419, 5.159], [1.41, 0.468, 6.825], [3.625, 7.613, 2.945], [9.084, 7.919, 9.455], [4.417, 6.907, 0.474], [0.181, 3.905, 0.753], [2.666, 3.624, 5.164], [1.445, 2.42, 2.965], [6.837, 8.942, 9.974], [3.023, 2.276, 7.649], [7.056, 0.456, 9.824], [0.329, 0.488, 4.585], [1.01, 1.361, 0.568], [5.472, 1.143, 5.83], [4.25, 6.649, 6.056], [4.527, 5.782, 8.48]], "Si": [[5.26, 10.568, 6.56], [2.735, 2.553, 4.003], [6.436, 10.25, 0.254], [1.778, 0.116, 5.257], [5.485, 5.717, 0.892], [2.706, 0.755, 7.837], [10.352, 8.291, 3.178]], "Zr": [[2.747, 6.849, 7.771], [0.325, 8.104, 9.881], [3.526, 8.011, 4.807], [0.062, 1.16, 9.487], [2.98, 10.687, 0.414]]}}, "structure_relaxed_by_dft": {"cubic_cell_side_angstrom": 10.819, "positions_angstrom": {"Hf": [[10.543, 7.524, 6.464], [0.826, 4.881, 9.744], [7.695, 5.812, 3.528], [0.467, 0.638, 2.392], [8.103, 6.184, 9.237], [5.244, 7.716, 9.508], [9.496, 4.133, 7.533], [7.331, 2.432, 9.39], [9.947, 1.279, 6.068], [6.026, 5.712, 6.594], [10.766, 5.645, 2.128], [7.261, 8.81, 5.769], [3.993, 3.797, 8.429], [6.778, 2.574, 5.481], [2.574, 7.343, 1.347], [1.152, 4.763, 5.649], [5.466, 2.484, 1.74], [9.107, 3.122, 0.996], [2.521, 3.428, 1.208], [8.391, 9.735, 8.808], [7.736, 0.339, 2.781]], "O": [[10.212, 10.01, 9.87], [1.861, 8.881, 0.206], [10.618, 3.129, 6.087], [0.049, 3.12, 8.764], [2.085, 5.427, 1.55], [6.596, 7.262, 7.997], [7.79, 5.234, 7.505], [3.966, 10.672, 7.498], [9.238, 7.112, 2.94], [2.978, 1.059, 4.646], [6.204, 5.891, 2.31], [6.542, 6.021, 10.516], [1.952, 4.899, 7.709], [8.895, 8.712, 6.97], [3.801, 8.37, 8.436], [2.104, 0.37, 9.284], [10.051, 5.632, 6.073], [0.65, 4.986, 3.798], [5.443, 2.858, 9.346], [7.125, 2.999, 0.678], [10.098, 9.797, 2.505], [0.901, 8.16, 7.949], [0.81, 7.59, 2.528], [7.649, 9.812, 1.282], [5.362, 3.833, 6.752], [2.201, 10.498, 2.262], [5.128, 9.282, 5.551], [6.038, 0.603, 1.466], [4.65, 4.303, 0.901], [3.721, 1.772, 0.805], [6.694, 10.135, 7.299], [1.955, 6.611, 9.762], [10.405, 8.503, 4.781], [10.191, 5.815, 8.561], [9.35, 1.575, 2.261], [9.571, 0.477, 7.836], [8.928, 4.634, 2.378], [6.964, 6.977, 5.1], [2.548, 3.78, 10.056], [7.635, 9.749, 4.162], [1.702, 6.83, 5.832], [9.174, 1.749, 10.341], [8.55, 4.168, 9.709], [8.382, 1.356, 4.975], [7.099, 4.502, 4.911], [8.031, 2.614, 7.331], [6.554, 2.098, 3.421], [10.618, 6.427, 0.21], [4.752, 9.785, 0.096], [3.928, 3.117, 3.004], [2.22, 9.413, 5.197], [1.431, 0.489, 6.799], [3.647, 7.661, 2.972], [9.056, 7.922, 9.434], [4.412, 6.913, 0.487], [0.23, 3.91, 0.781], [2.637, 3.579, 5.197], [1.555, 2.433, 2.9], [6.791, 8.94, 9.941], [3.019, 2.291, 7.665], [7.056, 0.449, 9.824], [0.376, 0.524, 4.564], [0.975, 1.255, 0.537], [5.498, 1.15, 5.858], [4.25, 6.614, 6.075], [4.501, 5.799, 8.529]], "Si": [[5.273, 10.582, 6.587], [2.796, 2.548, 4.005], [6.416, 10.234, 0.237], [1.816, 0.113, 5.235], [5.459, 5.699, 0.885], [2.705, 0.769, 7.843], [10.317, 8.353, 3.185]], "Zr": [[2.715, 6.848, 7.792], [0.287, 8.094, 9.891], [3.538, 8.003, 4.847], [0.029, 1.137, 9.503], [2.921, 10.739, 0.422]]}}, "run_times": ["melt and quench on the learned potential PET-MAD-S 1.6 (with VASP's single points, to correct its pressure), 6 runs (99 to 102 atoms): 3,001 to 7,332 s each on 4 vCPUs (AMD EPYC, Intel Xeon).", "r²SCAN+rVV10 relaxation in VASP, 6 runs (99 to 102 atoms): 264 to 947 s each on 16 vCPUs (AMD EPYC, Intel Xeon).", "r²SCAN response to a field in VASP, 4 runs (99 to 102 atoms): 1,048 to 2,249 s each on 16 vCPUs (AMD EPYC, Intel Xeon).", "r²SCAN+rVV10 force constants in VASP, 4 runs (99 to 102 atoms): 539 to 825 s each on 16 vCPUs (AMD EPYC, Intel Xeon).", "r²SCAN+rVV10 elastic constants in VASP, 5 runs (99 to 102 atoms): 759 to 1,982 s each on 16 vCPUs (AMD EPYC, Intel Xeon).", "HSE06 levels in VASP, 4 runs (99 to 102 atoms): 199 to 302 s each on 16 vCPUs (AMD EPYC, Intel Xeon).", "r²SCAN optical spectrum in VASP, 4 runs (99 to 102 atoms): 455 to 639 s each on 16 vCPUs (AMD EPYC, Intel Xeon).", "r²SCAN+rVV10 elastic constants in VASP, with no result: 969 s on 16 vCPUs (AMD EPYC)."]}